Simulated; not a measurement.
{"formula": "ScTi2N", "space_group": "Cmmm", "property": "surface energy and work function", "of": {"face": "(1 1 0)", "terminations": ["Sc, with Ti at 1.39 Å beneath it as cut", "Ti, with N at 0.64 Å beneath it as cut"]}, "method": {"name": "r²SCAN on a slab", "program": "dft", "known_error": "In our r²SCAN tests, work functions were 0.2 eV too low on average and up to 0.7 (37 faces of 16 crystals), and five elements' mean surface energies within 21% of measurement; compounds' are untested."}, "notes": ["The surface stress is rough: in our test on one face of a metal, it went from 0.8 to 1.9 N/m with the mesh and the thickness.", "The cut breaks 40.2 Sc–Ti (3.08 to 3.33 Å), 6.7 Sc–N (2.29 Å) and 6.7 Ti–Ti (2.79 Å) bonds per nm², for the two new faces together.", "The slab's two sides differ, so its energy and stress are their means, and any pair of numbers is in the order of the terminations.", "The slab is bare and stoichiometric. A learned potential (PET-OMat) chose its cut and starting positions, from which r²SCAN relaxed it, with its middle held. A reconstruction may have been missed, and no other thickness was tried."], "structure": {"cell": {"a": 4.588, "b": 8.675, "c": 3.039}, "sites": [["Sc", "2a", 0, 0, 0], ["Ti", "4j", 0, 0.3415, 0.5], ["N", "2b", 0.5, 0, 0]], "relaxed_in": "r²SCAN", "starting_structure": "a calculated one from the Alexandria database", "slab": {"atoms": 16, "thickness_A": 16.2, "surface_cell": {"a": 3.04, "b": 4.91, "gamma": 90.0}}}, "values": {"mean_surface_energy_J_per_m2": 1.99, "work_function_eV": [3.36, 3.11], "mean_tensile_surface_stress_averaged_over_directions_N_per_m": 0.9, "outer_atoms_move_out_from_slab_middle_A": [{"Sc": -0.15}, {"Ti": -0.13}]}, "ground_state": {"method": "r²SCAN", "program": "dft", "energy_above_hull_meV_per_atom": 77, "magnetic_order": "none"}, "notes_on_the_results": {"notes": ["Another cut of this face gives 2.07 J/m²."]}, "run_times": {"this_property": ["The learned potential PET-OMat, first guess at the structure, which DFT may not use (4 atoms): 12 s on 4 vCPUs (Intel Xeon).", "The learned potential PET-OMat, screening and relaxations of candidate slabs, 3 runs (at most 112 atoms): from 21 s (1 face) to 2.5 min (12 faces) on 16 vCPUs, summing to 3.4 min.", "r²SCAN relaxation in a fixed cell, 3 runs (cell with vacuum, 4 steps): from 16 s (16 atoms, 96 k-points) to 40 s (32 atoms, 48 k-points) on 16 vCPUs (AMD EPYC), summing to 85 s.", "r²SCAN relaxation in a fixed cell (16 atoms, 96 k-points, cell with vacuum, 5 steps): 64 s on 4 vCPUs (Intel Xeon 6975P-C).", "r²SCAN single point, 5 runs: from 15 s (8 atoms, 1,728 k-points) to 49 s (32 atoms, 108 k-points, cell with vacuum) on 16 vCPUs (AMD EPYC), summing to 2.2 min.", "r²SCAN single point, 3 runs (4 atoms): from 35 s (3,240 k-points) to 63 s (3,654 k-points) on 4 vCPUs (Intel Xeon), summing to 2.4 min.", "Together these used 2.1 vCPU-hours.", "These runs were for 4 cuts of its faces together."]}}